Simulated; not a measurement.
{"material": "amorphous Al₂Zr₂O₇ on monolayer WSe₂", "family": "amorphous insulators on monolayer channels", "design": {"channel": "WSe2", "host": "Al", "guest": "Zr", "share": 0.5, "nitrogen": 0}, "what": "one cell of amorphous Al₂Zr₂O₇", "formula": "Al20Zr20O70", "method": "Quenched from the melt with the learned potential PET-MAD, which also gave the vibrations, and relaxed with its cell in r²SCAN (our DFT code). The gap with vibrations is from one snapshot, so its difference from the gap at rest is noisy. A gap is at Γ. It passes over one filled level for every 20 anions, and up to as many empty ones that are spread over fewer than ten atoms. The optical permittivity is from r²SCAN in VASP.", "check_against_measurements": {"summary": "This method failed its check, against 20 barriers for holes by photoemission on MoS₂ and WS₂ of one or more layers. A change of insulator was 1.31 eV off (root mean square), where 0.5 was allowed and predicting no change gives 1.28. The values were 1.0 eV off, and the worst, one each of TiO₂ and ZnO, 2.5 eV. Three changes of channel on silica were 0.95 eV off, against 0.57. Six conduction edges by internal photoemission were from 0.4 eV too low to 1.4 eV too high. These figures are from before hydrogen was tethered to the anions in the melt. The channel's gap, which the barrier for electrons subtracts, is unchecked, as are the density, the permittivity and the bonds.", "properties": {}}, "caveats": ["By our own rule, a cell is partly crystallised if its cations' strongest Bragg peak is over half a perfect crystal's. Glassy ones have 0.15 to 0.4 of it, and some lie between.", "The hybrid's gaps of these glasses can miss those of real films by about 2 eV either way. Silica's is 9.9 eV against a measured 8.9 (Afanas'ev and Stesmans, 2000)."], "quench_ps": 13.8, "partly_crystallised": false, "density_g_cm3": 4.071, "optical_permittivity_zz": 3.45, "gap_ev": {"r2scan": 4.325, "hse06": 5.421, "dielectric_dependent_pbe0": 6.572, "dielectric_dependent_pbe0_with_vibrations": 6.374}, "cations": {"Al": {"anions_around": 4.45, "median_bond_angstrom": 1.789}, "Zr": {"anions_around": 6.1, "median_bond_angstrom": 2.118}}, "largest_force_left_ev_angstrom": 0.03, "structure_from_learned_potential": {"lattice_angstrom": [[11.248, 0.0, 0.0], [0.0, 11.248, 0.0], [0.0, 0.0, 11.248]], "sites_fractional": [["Zr", 0.8775, 0.3225, 0.672], ["O", 0.2989, 0.0747, 0.1363], ["O", 0.3712, 0.2103, 0.3746], ["Zr", 0.521, 0.5383, 0.9493], ["Al", 0.2969, 0.5516, 0.8209], ["Zr", 0.1594, 0.2503, 0.6782], ["O", 0.7169, 0.5199, 0.2324], ["Al", 0.5233, 0.138, 0.0101], ["Al", 0.7936, 0.9052, 0.1784], ["O", 0.7767, 0.9606, 0.3348], ["Al", 0.7696, 0.6927, 0.9738], ["O", 0.0516, 0.5788, 0.4975], ["O", 0.524, 0.1932, 0.1568], ["Al", 0.7234, 0.3165, 0.8771], ["Al", 0.0767, 0.7977, 0.2443], ["Al", 0.9046, 0.368, 0.0045], ["O", 0.0306, 0.4521, 0.0293], ["O", 0.5879, 0.3275, 0.3741], ["Al", 0.9023, 0.6082, 0.5401], ["O", 0.8132, 0.2634, 0.2436], ["O", 0.3211, 0.1781, 0.7087], ["O", 0.4923, 0.7666, 0.3658], ["O", 0.9652, 0.2248, 0.0369], ["Zr", 0.0552, 0.633, 0.0281], ["O", 0.4327, 0.9875, 0.2913], ["O", 0.809, 0.1647, 0.8721], ["Al", 0.742, 0.5608, 0.7484], ["O", 0.9353, 0.4731, 0.3385], ["O", 0.239, 0.3031, 0.0637], ["O", 0.0614, 0.6433, 0.2033], ["O", 0.4252, 0.8228, 0.0691], ["O", 0.2081, 0.7667, 0.5451], ["O", 0.7932, 0.0478, 0.1022], ["O", 0.4908, 0.5459, 0.4299], ["Zr", 0.6282, 0.9716, 0.6456], ["Zr", 0.1201, 0.4177, 0.4402], ["O", 0.9696, 0.7202, 0.6379], ["O", 0.1574, 0.3374, 0.8273], ["O", 0.2623, 0.8724, 0.8129], ["O", 0.4297, 0.7047, 0.5836], ["Al", 0.929, 0.9827, 0.3702], ["O", 0.7952, 0.6539, 0.4349], ["O", 0.9782, 0.0668, 0.2535], ["O", 0.5864, 0.9946, 0.9919], ["Zr", 0.5932, 0.9232, 0.3592], ["Zr", 0.41, 0.805, 0.7327], ["O", 0.9497, 0.9894, 0.9268], ["O", 0.2744, 0.51, 0.3868], ["Zr", 0.1212, 0.9125, 0.9083], ["O", 0.8086, 0.9211, 0.7472], ["Al", 0.2576, 0.1629, 0.0103], ["O", 0.2526, 0.3347, 0.5399], ["O", 0.8777, 0.378, 0.8484], ["Al", 0.8978, 0.3212, 0.3598], ["O", 0.8104, 0.6829, 0.8229], ["O", 0.989, 0.1643, 0.7319], ["Zr", 0.6498, 0.236, 0.5377], ["O", 0.2442, 0.7788, 0.2954], ["O", 0.2125, 0.5518, 0.9562], ["O", 0.7704, 0.842, 0.0167], ["O", 0.0357, 0.3589, 0.5975], ["O", 0.4287, 0.9455, 0.6004], ["O", 0.5428, 0.1289, 0.6849], ["Al", 0.8932, 0.1528, 0.1618], ["O", 0.8486, 0.5062, 0.6457], ["O", 0.0216, 0.755, 0.8916], ["O", 0.1428, 0.0976, 0.9228], ["O", 0.3912, 0.1573, 0.9282], ["O", 0.6376, 0.6185, 0.6542], ["Al", 0.9825, 0.1421, 0.9011], ["Zr", 0.3899, 0.1099, 0.551], ["Zr", 0.7625, 0.0023, 0.9256], ["Zr", 0.3436, 0.6815, 0.4251], ["O", 0.6135, 0.6883, 0.9976], ["O", 0.6409, 0.8566, 0.195], ["Al", 0.4051, 0.1363, 0.2428], ["Zr", 0.4603, 0.2626, 0.7841], ["O", 0.7537, 0.3504, 0.0382], ["Al", 0.1183, 0.6581, 0.6144], ["O", 0.6655, 0.4825, 0.8632], ["Al", 0.9022, 0.0336, 0.669], ["O", 0.5202, 0.4477, 0.0958], ["O", 0.48, 0.3082, 0.584], ["O", 0.2057, 0.5779, 0.7046], ["Al", 0.919, 0.7955, 0.7684], ["Zr", 0.6087, 0.6659, 0.4953], ["O", 0.6503, 0.8475, 0.5172], ["Al", 0.169, 0.3984, 0.9725], ["O", 0.5751, 0.0787, 0.4697], ["O", 0.5653, 0.8741, 0.7811], ["O", 0.7647, 0.1033, 0.6205], ["O", 0.955, 0.014, 0.5226], ["O", 0.5897, 0.2416, 0.9116], ["O", 0.4102, 0.6575, 0.848], ["O", 0.6947, 0.3187, 0.7059], ["Zr", 0.1149, 0.9234, 0.5497], ["O", 0.0479, 0.2816, 0.3656], ["O", 0.4022, 0.4301, 0.8367], ["O", 0.2092, 0.0688, 0.546], ["Zr", 0.6465, 0.3626, 0.1944], ["Zr", 0.3177, 0.892, 0.1764], ["Al", 0.5796, 0.8395, 0.0503], ["O", 0.05, 0.8756, 0.3816], ["O", 0.8711, 0.6122, 0.0595], ["O", 0.0327, 0.9239, 0.7194], ["Zr", 0.4128, 0.3826, 0.4355], ["O", 0.8167, 0.3011, 0.4944], ["O", 0.1447, 0.8495, 0.0921], ["O", 0.9084, 0.8018, 0.2179], ["Zr", 0.8629, 0.6109, 0.2569]]}, "structure_after_r2scan": {"lattice_angstrom": [[11.42, 0.035, 0.163], [0.035, 11.319, 0.11], [0.163, 0.11, 10.998]], "sites_fractional": [["Zr", 0.878, 0.3183, 0.6704], ["O", 0.3011, 0.077, 0.1496], ["O", 0.378, 0.2061, 0.382], ["Zr", 0.5198, 0.543, 0.9507], ["Al", 0.2944, 0.5519, 0.8216], ["Zr", 0.1556, 0.238, 0.6573], ["O", 0.7188, 0.5214, 0.2397], ["Al", 0.5315, 0.1423, 0.0077], ["Al", 0.7913, 0.9024, 0.1786], ["O", 0.7771, 0.9532, 0.3384], ["Al", 0.7663, 0.6959, 0.9721], ["O", 0.069, 0.5876, 0.4881], ["O", 0.5274, 0.1895, 0.1597], ["Al", 0.7128, 0.3237, 0.8725], ["Al", 0.0821, 0.7904, 0.2426], ["Al", 0.8945, 0.3606, 0.0002], ["O", 0.0147, 0.4447, 0.0345], ["O", 0.5914, 0.3246, 0.375], ["Al", 0.9121, 0.5955, 0.5216], ["O", 0.8241, 0.2763, 0.2392], ["O", 0.315, 0.1907, 0.7133], ["O", 0.4968, 0.7641, 0.3669], ["O", 0.9618, 0.2214, 0.0282], ["Zr", 0.0444, 0.6233, 0.0254], ["O", 0.4307, 0.9821, 0.3001], ["O", 0.7801, 0.1748, 0.8617], ["Al", 0.7485, 0.558, 0.7449], ["O", 0.9208, 0.4873, 0.3761], ["O", 0.2352, 0.2996, 0.0562], ["O", 0.0556, 0.6374, 0.2049], ["O", 0.4322, 0.8423, 0.0622], ["O", 0.2118, 0.7735, 0.5482], ["O", 0.8041, 0.048, 0.1102], ["O", 0.496, 0.5434, 0.438], ["Zr", 0.6247, 0.9697, 0.6567], ["Zr", 0.1272, 0.4272, 0.4288], ["O", 0.9709, 0.7108, 0.6337], ["O", 0.1122, 0.2959, 0.8392], ["O", 0.2552, 0.8655, 0.8118], ["O", 0.4299, 0.702, 0.5888], ["Al", 0.9283, 0.9738, 0.3678], ["O", 0.7963, 0.6669, 0.436], ["O", 0.9807, 0.0755, 0.264], ["O", 0.6027, 0.0061, 0.9828], ["Zr", 0.5927, 0.9233, 0.3629], ["Zr", 0.4053, 0.8032, 0.7357], ["O", 0.9633, 0.011, 0.9165], ["O", 0.2865, 0.51, 0.3788], ["Zr", 0.1181, 0.9082, 0.9106], ["O", 0.812, 0.9175, 0.7542], ["Al", 0.2682, 0.1588, 0.016], ["O", 0.2512, 0.3364, 0.5311], ["O", 0.8675, 0.3847, 0.8435], ["Al", 0.9024, 0.3302, 0.36], ["O", 0.8124, 0.6785, 0.8201], ["O", 0.9853, 0.1572, 0.7223], ["Zr", 0.6519, 0.2325, 0.5398], ["O", 0.2494, 0.7691, 0.2929], ["O", 0.1921, 0.5353, 0.9455], ["O", 0.7701, 0.8443, 0.014], ["O", 0.0355, 0.3554, 0.5866], ["O", 0.4242, 0.9472, 0.6068], ["O", 0.5389, 0.1282, 0.6909], ["Al", 0.899, 0.1555, 0.1661], ["O", 0.851, 0.5017, 0.6357], ["O", 0.0143, 0.7542, 0.8962], ["O", 0.1634, 0.0836, 0.9332], ["O", 0.3988, 0.1502, 0.9301], ["O", 0.6385, 0.6155, 0.6588], ["Al", 0.0278, 0.1574, 0.8944], ["Zr", 0.3933, 0.1117, 0.5577], ["Zr", 0.7841, 0.0172, 0.9291], ["Zr", 0.3506, 0.6784, 0.4269], ["O", 0.612, 0.6925, 0.9959], ["O", 0.6381, 0.8648, 0.192], ["Al", 0.4106, 0.131, 0.2494], ["Zr", 0.4564, 0.2689, 0.7844], ["O", 0.7463, 0.3486, 0.0365], ["Al", 0.1207, 0.6613, 0.6136], ["O", 0.6626, 0.486, 0.8627], ["Al", 0.8987, 0.0299, 0.6685], ["O", 0.5207, 0.4562, 0.1054], ["O", 0.4786, 0.307, 0.586], ["O", 0.2093, 0.5757, 0.6994], ["Al", 0.9196, 0.7895, 0.7637], ["Zr", 0.6119, 0.6653, 0.4982], ["O", 0.6418, 0.8471, 0.5257], ["Al", 0.1479, 0.3837, 0.9692], ["O", 0.5742, 0.0776, 0.4722], ["O", 0.5572, 0.8649, 0.7886], ["O", 0.7603, 0.0952, 0.6217], ["O", 0.9539, 0.0054, 0.5212], ["O", 0.5756, 0.2651, 0.9162], ["O", 0.3998, 0.6571, 0.8606], ["O", 0.693, 0.3234, 0.6979], ["Zr", 0.1161, 0.9256, 0.5472], ["O", 0.0532, 0.3073, 0.3374], ["O", 0.3969, 0.4328, 0.8365], ["O", 0.2036, 0.0787, 0.5559], ["Zr", 0.6481, 0.3678, 0.1959], ["Zr", 0.3208, 0.8933, 0.1783], ["Al", 0.5863, 0.8508, 0.0388], ["O", 0.0551, 0.8734, 0.3769], ["O", 0.8647, 0.6153, 0.0614], ["O", 0.0332, 0.9145, 0.7163], ["Zr", 0.4179, 0.3828, 0.434], ["O", 0.8211, 0.2881, 0.4932], ["O", 0.1479, 0.849, 0.0945], ["O", 0.9088, 0.8023, 0.2173], ["Zr", 0.8582, 0.6171, 0.2605]]}, "run_times": ["r²SCAN and HSE06 on the channel in our DFT code, 2 runs (3 to 12 atoms): 24 to 45 s each on 16 vCPUs (AMD EPYC, Intel Xeon).", "melt, quench and vibrations of the glass with PET-MAD, 6 runs (110 atoms): 1,083 to 4,447 s each on 4 vCPUs (AMD EPYC, Intel Xeon).", "r²SCAN relaxation of the glass in our DFT code, 6 runs (110 atoms): 102 to 348 s each on 16 vCPUs (AMD EPYC, Intel Xeon).", "levels of the glass in our DFT code, once with HSE06 and twice with dielectric-dependent PBE0, 6 runs (110 atoms): 188 to 1,112 s each on 16 vCPUs (AMD EPYC, Intel Xeon).", "melt and quench of the film with PET-MAD, 16 runs (144 atoms): 2,240 to 4,421 s each on 4 vCPUs (AMD EPYC).", "relaxation of the sheet on the film with PET-MAD and D3, 16 runs (180 atoms): 433 to 781 s each on 4 vCPUs (AMD EPYC).", "r²SCAN+rVV10 relaxation of the stack in our DFT code, 16 runs (180 atoms): 71 to 317 s each on 16 vCPUs (AMD EPYC, Intel Xeon)."]}